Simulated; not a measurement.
{"formula": "CsPuSnI6", "space_group": "P312", "property": "relaxed structure and formation energy", "method": {"name": "r²SCAN+U (U = 1 eV on Pu)", "program": "dft", "known_error": "On 18 oxides and halides of Np and Pu in our tests, each left out of the fit of its elements' energies, it missed measured formation enthalpies by 0.04 eV per atom on average, but, partly against estimated enthalpies, it put some halides 0.05 to 0.27 too low."}, "notes": ["A learned potential took the relaxation's first steps, and DFT finished it. No distortion of lower symmetry was looked for, except any that an order of spins or orbitals brings, so the crystal may be unstable against one.", "The values with spin–orbit coupling rest on a further run, with no atom moved and the spins started along c. All the others leave it out.", "The hull is built from a list of measured and predicted phases of these elements, in the same method. Most of those were relaxed by a learned potential and then loosely by DFT, which in a few left the potential's cell as it was.", "The energies of the metals with a U, and of O₂, F₂ and Cl₂, each have a shift that is fitted to measured formation enthalpies.", "The density takes Pu's mass number as 244.", "The formation energy is relative to bcc Cs, Pu's fitted energy, grey Sn and solid I₂.", "Our list of phases has no other structure of this formula, so none was compared.", "The moments on plutonium are the spins alone, without the orbital moment, which opposes the spin and is usually as large or larger. The real moments on plutonium, and their order, may be quite different, or they may vanish. With five 5f electrons plutonium's real moment is about 1 μB at most, and with six it is zero, so a larger spin here doesn't mean a larger real moment.", "Plutonium has no stable isotope, so this crystal is radioactive.", "The formation energy isn't corrected for spin–orbit coupling.", "In our tests on NpO₂ and PuO₂, the gap in r²SCAN+U was 0.9 to 1.4 eV too narrow (against the measured gaps in McCleskey et al., J. Appl. Phys. 113, 013515, 2013).", "r²SCAN+U can choose the wrong magnetic order, or give one to a crystal that really has none."], "caution": "Some of these results are doubtful; see the notes after them.", "structure": {"cell": {"a": 8.141, "c": 8.482}, "sites": [["Cs", "1a", 0, 0, 0], ["Pu", "1d", "1/3", "2/3", 0.5], ["Sn", "1f", "2/3", "1/3", 0.5], ["I", "6l", 0.0061, 0.3735, 0.286]], "relaxed_in": "r²SCAN+U (U = 1 eV on Pu)", "before_relaxation": {"source": "a calculated one from the Alexandria database", "space_group": "P312", "cell": {"a": 8.18, "c": 8.484}, "sites": [["Cs", "1a", 0, 0, 0], ["Pu", "1d", "1/3", "2/3", 0.5], ["Sn", "1f", "2/3", "1/3", 0.5], ["I", "6l", 0.008, 0.3819, 0.283]]}}, "values": {"formation_energy_eV_per_atom": -1.243, "energy_above_hull_meV_per_atom": 13, "band_gap_eV": 1.49, "gap_is_direct": true, "least_direct_gap_eV": 1.49, "density_g_per_cm3": 4.29, "volume_Å3_per_atom": 54.1, "magnetic_order": "ferromagnetic", "kind_of_order_is_decided_in_this_method": false, "net_moment_μB_per_formula_unit": 5.0, "band_gap_with_spin_orbit_eV": 1.47, "dimensions_of_bonding": 3, "is_polar": false, "nearest_neighbours_Å": {"Pu–I": 3.12, "Sn–I": 3.18, "Cs–I": 3.87}, "neighbours": {"Cs": "6 I at 3.87 Å [CsI₆ octahedron, angles 85 to 96°]", "Pu": "6 I at 3.12 Å [PuI₆ octahedron, angles 85 to 97°]", "Sn": "6 I at 3.18 Å [SnI₆ octahedron, angles 83 to 97°]", "I": "1 Pu at 3.12 Å, 1 Sn at 3.18 Å and 1 Cs at 3.87 Å"}, "lowest_mixture_of_other_formulas": [{"formula": "CsSnI3", "space_group": "Pnma", "share_of_atoms": 0.556, "formation_energy_eV_per_atom": -1.069, "structure_is_from": "the Materials Project"}, {"formula": "PuI3", "space_group": "R-3", "share_of_atoms": 0.444, "formation_energy_eV_per_atom": -1.49, "structure_is_from": "Alexandria"}], "energy_above_that_mixture_meV_per_atom": 13}, "notes_on_the_results": {"notes": ["Through its 6 I, Pu shares edges with 3 Sn. Through its 6 I, Sn shares edges with 3 Pu. That count leaves out Cs.", "The magnetic order is undecided, since the lowest states are too close to rank with confidence. The spins lie 8.1 Å or more apart and hardly couple, so they would be paramagnetic at all but the lowest temperatures.", "The gap depends on the order: in r²SCAN+U and on the same k-points, another state, with opposed spins and no net moment, has a gap that is 0.05 eV wider.", "An order of the f orbitals strains the crystal by up to 0.3% and shifts atoms by up to 0.03 Å, which is averaged out in the structure that is given.", "Occupations of the f shells' natural orbitals, out of 1 for each spin, with U = 1 eV on Pu: Pu, majority 1.00 × 4, 0.99, 0.08 × 2 and minority 0.04 × 2, 0.03, 0.01 × 3, 0.00. These 5f orbitals are found without spin–orbit coupling, which would mix them, so the real states are combinations of them.", "The electrons with a U may settle in several states, and this is the lowest that a search found in this cell. The orbitals with a U have less symmetry than the starting structure, and the atoms were free to follow.", "The band gap is direct, at a point near k = (0.47, −0.24, 0.3). Both edges of the gap belong to the majority spin. The conduction bands are as low at a point near k = (0.32, 0.32, 0.01), to within 0.01 eV. Here k is in the reciprocal axes of the conventional cell."]}, "run_times": {"relaxation_and_ground_state": ["The learned potential PET-OMat, first guess at the structure, which DFT may not use (9 atoms): 9 s on 4 vCPUs (AMD EPYC).", "r²SCAN+U single point, 14 runs (spin-polarised): from 45 s (9 atoms, 24 k-points, light settings) to 3.4 min (9 atoms, 3×3×3 k-mesh) on 4 vCPUs, summing to 20 min.", "r²SCAN+U single point, 2 runs (18 atoms, 12 k-points, spin-polarised, light settings): 33 to 68 s each on 16 vCPUs (Intel Xeon).", "r²SCAN+U search for the lowest filling of the orbitals, 3 runs (9 atoms, spin-polarised, light settings): from 43 s to 3.6 min (both of those: 6 k-points) on 4 vCPUs (Intel Xeon), summing to 7.8 min.", "r²SCAN+U relaxation (9 atoms, 3×3×3 k-mesh, spin-polarised, 11 steps): 12 min on 4 vCPUs (AMD EPYC).", "r²SCAN+U relaxation, 5 runs (spin-polarised): from 2.3 min (9 atoms, 3×3×3 k-mesh, 3 steps) to 12 min (18 atoms, 48 k-points, 2 steps) on 16 vCPUs (Intel Xeon), summing to 33 min.", "r²SCAN+U single point with band energies, 4 runs (9 atoms, spin-polarised): from 87 s (3×3×3 k-mesh, bands at 18 k-points) to 2.5 min (96 k-points, bands at 67 k-points) on 16 vCPUs (Intel Xeon), summing to 8.5 min.", "r²SCAN+U+SOC single point with band energies (9 atoms, 3×3×3 k-mesh, bands at 18 k-points): 5.1 min on 16 vCPUs (Intel Xeon).", "Together these used 16 vCPU-hours."]}}